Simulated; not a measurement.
{"formula": "Ag3CuPd3O8", "space_group": "C2/m", "property": "Bader charges", "method": {"name": "r²SCAN+U (U = 3 eV on Cu), with Bader's analysis of the density", "program": "our DFT code", "known_error": "In our tests on over 100 crystals, our DFT code's and VASP's mean charges of an element differed by 0.01 e in the median, and by about 0.3 e at most, in perchlorates, where our DFT code's match a calculation with all the electrons."}, "notes": ["Sites are numbered by element in the order of the structure's list, and are given only where an element's atoms differ by 0.05 e or more.", "A Bader charge is not an oxidation state: in a salt it's usually smaller, and in an alloy it also counts how the atoms share the space.", "Our own script averages the atoms' charges, and gives any maximum of the density on a bond between two like atoms of a non-metal or metalloid to those atoms.", "Electrons between the atoms, as in an electride, count as an atom's unless the density has a maximum there.", "The remaining notes are on the crystal's structure and ground state.", "r²SCAN+U can choose the wrong magnetic order, or give one to a crystal that really has none."], "caution": "The crystal's structure or ground state is in some doubt; see the notes after the results.", "values": {"mean_charges_e": {"Ag": 0.58, "Cu": 1.24, "Pd": 1.42, "O": -0.9}, "charges_of_unlike_sites_e": {"Pd1": 1.45, "Pd2": 1.4, "O1": -0.86, "O2": -0.9, "O3": -0.92}, "mean_basin_volumes_Å3": {"Ag": 22.4, "Cu": 9.2, "Pd": 11.5, "O": 11.8}}, "structure": {"cell": {"a": 10.499, "b": 6.263, "c": 7.089, "beta": 118.18}, "sites": [["Ag", "2a", 0, 0, 0], ["Ag", "4e", 0.25, 0.25, 0], ["Cu", "2d", 0, 0.5, 0.5], ["Pd", "2c", 0, 0, 0.5], ["Pd", "4f", 0.25, 0.25, 0.5], ["O", "4i", 0.1118, 0, 0.3315], ["O", "4i", 0.382, 0, 0.6428], ["O", "8j", 0.1394, 0.2324, 0.6686]], "relaxed_in": "r²SCAN+U (U = 3 eV on Cu)", "starting_structure": "a calculated one from the Alexandria database"}, "ground_state": {"method": "r²SCAN+U", "program": "our DFT code", "energy_above_hull_meV_per_atom": 45, "magnetic_order": "antiferromagnetic"}, "notes_on_the_results": {"notes": ["The remaining notes are on the crystal's structure and ground state.", "The crystal comes out as a metal with its U, which suits insulators: a U favours moments, and an order of charges or orbitals that would open a gap can be missed."]}, "run_times": {"this_property": ["Our DFT code, r²SCAN+U single point with Bader charges (30 atoms, 240 k-points, spin-polarised): 3.6 min on 16 vCPUs (AMD EPYC)."]}}